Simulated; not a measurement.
{"formula": "Mn2NbV3O12", "space_group": "P1", "property": "magnetic ground state among collinear orders", "method": {"name": "r²SCAN+U (U = 1.7 eV on Mn and 1 eV on V)", "program": "dft", "known_error": "On oxides and halides with a U in our tests, it told rightly whether a magnet has a net moment or is an antiferromagnet in 158 of 184, missed measured ordered moments by 0.3 μB on average, and gave an order to 10 of 11 that really have none. Its competing phases and elements may have used one too. Put on one zero, their energies agreed within 0.13 meV per atom in nine of ten, but about one magnetic run in fifty ended in another state."}, "notes": ["The moments are spins alone, and a site's is that within a sphere whose radius is about 0.4 of its atom's shortest bond.", "A label such as Mn1 counts that element's sites, in the structure's order.", "In our tests on oxides of divalent Mn or Ni, the gap in r²SCAN with a U was mostly too narrow, by up to 1.8 eV."], "caution": "Some of these results are doubtful; see the notes after them.", "values": {"magnetic_order": "antiferromagnetic", "kind_of_order_is_decided_in_this_method": false, "net_moment_μB_per_formula_unit": 0.0, "site_moments_μB": {"Mn1": [4.1, -4.1], "Mn2": [4.13, -4.13], "V1": [0.13, -0.13], "V2": [0.13, -0.13], "V3": [0.12, -0.12]}, "list_of_orders": [{"order": "the ground state's order (spins opposed in none of the Mn1–Mn2 pairs at 3.51 Å, none at 5.03 Å and all at 6.71 Å)", "energy_meV_per_magnetic_atom": -0.4}, {"order": "parallel spins", "energy_meV_per_magnetic_atom": 0}, {"order": "spins opposed in none of the Mn1–Mn2 pairs at 3.51 Å, half at 5.03 Å and none at 6.71 Å", "energy_meV_per_magnetic_atom": 1.1}, {"order": "spins opposed in none of the Mn1–Mn2 pairs at 3.51 Å, all at 5.03 Å and none at 6.71 Å", "energy_meV_per_magnetic_atom": 2.3}, {"order": "spins opposed in all of the Mn1–Mn2 pairs at 3.51 Å, none at 5.03 Å and none at 6.71 Å", "energy_meV_per_magnetic_atom": 3.2}]}, "structure": {"cell": {"a": 5.062, "b": 6.753, "c": 7.149, "alpha": 89.98, "beta": 110.82, "gamma": 111.92}, "sites": [["Mn", "1a", 0, 0, 0], ["Mn", "1a", 0.478, 0.9922, 0.494], ["Nb", "1a", 0.3577, 0.635, 0.0869], ["V", "1a", 0.1154, 0.3422, 0.4047], ["V", "1a", 0.6213, 0.3487, 0.8993], ["V", "1a", 0.8451, 0.6408, 0.5909], ["O", "1a", -0.0044, 0.5501, 0.8338], ["O", "1a", 0.1145, 0.1073, 0.3291], ["O", "1a", 0.1399, 0.7048, 0.5139], ["O", "1a", 0.3275, 0.2916, 0.9815], ["O", "1a", 0.3639, 0.8916, 0.1728], ["O", "1a", 0.4509, 0.4243, 0.65], ["O", "1a", 0.5106, 0.5519, 0.3519], ["O", "1a", 0.6108, 0.1113, 0.8222], ["O", "1a", 0.679, 0.7061, 0.0052], ["O", "1a", 0.821, 0.2776, 0.48], ["O", "1a", 0.8487, 0.8762, 0.6673], ["O", "1a", 0.9578, 0.4183, 0.1484]], "relaxed_in": "r²SCAN+U (U = 1.7 eV on Mn and 1 eV on V)", "starting_structure": "a calculated one from the Open Quantum Materials Database"}, "ground_state": {"method": "r²SCAN+U", "program": "dft", "energy_above_hull_meV_per_atom": 18}, "notes_on_the_results": {"notes": ["By their coarse meshes of k-points, the list's energies can be several meV off.", "The magnetic order is undecided, since the lowest states are too close to rank with confidence. One of them has a net moment of 10.0 μB per formula unit, and the values are for another. Spins are parallel out to 5.10 Å, and opposed in all of the Mn1–Mn2 pairs at 6.71 Å and in all of the Mn1–Mn1 pairs at 6.76 Å. The spins form alternating (010) layers, 6.2 Å apart.", "This is the lowest state found from 17 collinear starts. The list's distances and energies, per Mn, are from rougher runs with fewer k-points, on the structure relaxed from parallel spins. With the full k-points, and relaxed only where that promised a gain, this state lies 0.4 meV per Mn below parallel spins. Relaxing this order promised next to no gain, so its structure is the one to which the parallel start relaxed. The gap depends on the order: in r²SCAN+U and on the same k-points, another state, with a net moment of 10.0 μB per formula unit, has a gap that is 0.27 eV narrower. The list leaves out further states, from +3.0 up."]}}